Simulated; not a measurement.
{"formula": "RhSbAs", "space_group": "P2_1/c", "property": "point defect", "of": {"defect": "S on As's site"}, "method": {"name": "r²SCAN supercell at one k-point, searched from several starting structures in PBEsol, corrected for its size, and set against HSE06's band edges", "program": "VASP 6.6.1, with our DFT code for the band edges and the permittivity, and pydefect 0.10.1 for the correction"}, "notes": ["Only the nearest neighbours are listed, so longer bonds may be left out."], "caution": "Some of these results are doubtful; see the notes after them.", "values": {"host_band_gap_eV": 0.59, "stable_charges": [1, 0], "further_charges_may_be_stable": true, "transition_levels": [{"charges": "+1/0", "above_valence_band_eV": 0.58, "below_conduction_band_eV": 0.01, "kind": "shallow donor"}], "formation_energy_with_fermi_level_at_valence_band_top_eV": {"+1": 0.03, "0": 0.61}, "formation_energy_with_fermi_level_in_mid_gap_eV": 0.33, "growth_for_these_energies": {"favours_the_defect": "most", "chemical_potentials_from_elements_at_0_K_eV": {"S": -0.81, "As": -0.43}, "in_equilibrium_with": ["solid RhSb₂ from the Materials Project", "solid RhAsS (structure by analogy)"]}}, "structure": {"cell": {"a": 6.384, "b": 6.352, "c": 6.433, "beta": 114.83}, "sites": [["Rh", "4e", 0.2152, 0.008, 0.2062], ["Sb", "4e", 0.3445, 0.6285, 0.134], ["As", "4e", 0.1524, 0.1368, 0.8252]], "relaxed_in": "r²SCAN", "starting_structure": "a calculated one from the Materials Project"}, "ground_state": {"method": "r²SCAN", "program": "our DFT code", "energy_above_hull_meV_per_atom": 0, "magnetic_order": "none"}, "notes_on_the_results": {"notes": ["Charges from +1 to −1 were calculated, in a supercell of 72 atoms whose images lie 11.7 Å apart. There, at one mean-value k-point, away from Γ, VASP relaxed ten defect structures with PBEsol, and then, with r²SCAN, the best at each charge that the defect held. A relaxation stops, often at its first step in the second functional, once it is predicted to gain under 4 meV more in the first or 8 meV in the second, and that gain is counted. One that runs out of steps may have up to 50 meV left. The size correction (after Kumagai and Oba) uses a static permittivity of 29 to 31 by axis, from our DFT code's perturbation theory with r²SCAN. That functional gives this crystal a direct gap of only 0.50 eV, so the permittivity is a rough one, from a coarse k-mesh that avoids the points of high symmetry.", "Aligned by the mean electrostatic potential, HSE06's valence-band top lies 0.17 eV below r²SCAN's, and its conduction-band bottom level with r²SCAN's, whose gap is 0.42 eV with the supercell's settings. These values leave out spin–orbit coupling, which narrows the ground state's gap by 0.03 eV. Unless it is said below, a deep level stays put while those edges move, so its depth changes by that edge's shift.", "The level (+1/0) is shallow: no deeper state of its electron was found by a search that began in PBEsol, and a hydrogen-like model with a calculated band mass of 0.66 free-electron masses binds it by under 0.01 eV.", "At a charge of +1, it has 3 Rh at 2.35 to 2.45 Å and 1 Sb at 2.64 Å, where As had 3 Rh at 2.46 Å and 1 Sb at 2.67 Å.", "This method can miss carriers that trap themselves on low-spin Co in its oxides, so it may miss one on Rh here, and a shallow level may in truth be deep. At a charge of −1 the extra electrons spread widely from each of the search's usual starting structures that settled in PBEsol, whose conduction band lies too low. So four distorted starting structures were relaxed again at a k-point where that band lies 0.27 eV higher. None gave a settled structure with those electrons localised in the gap. A DX centre isn't ruled out.", "With the Fermi level at the valence-band top, the formation energy is 1.32 eV at a charge of −1. By these runs that charge is never stable, and in a larger cell the defect may not keep it.", "The remaining notes are on the crystal's structure and ground state.", "In r²SCAN, a gap as narrow as this crystal's is often half the real one, or less."], "on_the_method": {"known_error": "Twenty donors' levels were 0.15 eV from measured ones on average, but the seven deeper than 0.1 eV were 0.4 off and the worst 1.4; formation energies were 0.5 eV off for Schottky and Frenkel pairs, nearly all in halides, and a like calculation of neutral oxygen vacancies was 0.8 eV off."}}, "run_times": {"this_property": ["Our DFT code, r²SCAN single point (12 atoms, 40 k-points): 6 s on 4 vCPUs (AMD EPYC 9R45).", "Our DFT code, HSE06 single point with band energies (12 atoms, 72 k-points, bands at 8 k-points): 3.7 min on 16 vCPUs (AMD EPYC).", "Our DFT code, r²SCAN single point with band energies (12 atoms, 90 k-points, bands at 4 k-points): 15 s on 4 vCPUs (AMD EPYC).", "Our DFT code, r²SCAN DFPT permittivity and Born charges with their ground state (12 atoms, 36 k-points): 2.7 min on 16 vCPUs (AMD EPYC).", "Our DFT code, r²SCAN DFPT Γ-point phonons with their ground state (12 atoms, 36 k-points): 12 min on 16 vCPUs (AMD EPYC).", "pydefect, finite-size charge corrections, 10 runs: 2 to 3 s each on 4 vCPUs, summing to 25 s.", "Its runs, timed or not, include those on the perfect crystal, and any on an element, but not those behind its hull of competing phases."]}}